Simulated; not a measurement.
{"material": "A free film of tetragonal (P4₂/nmc) Hf0.5Zr0.5O2 with (101) faces, 5 layers of cations thick, at its crystal's own lattice, with 1 × (H2O taken up) on each face of the cell", "series": ["A free film of tetragonal (P4₂/nmc) Hf0.5Zr0.5O2 with (101) faces, 5 layers of cations thick, at its crystal's own lattice, with both faces ended alike. What changes is the ending.", "A free film of a compound in the phase tetragonal (P4₂/nmc) with (101) faces, 5 layers of cations thick, at its crystal's own lattice, with 1 × (H2O taken up) on each face of the cell. What changes is the compound.", "A free film of Hf0.5Zr0.5O2 with faces that come from the fluorite cube's {111}, 5 layers of cations thick, at its crystal's own lattice, with 1 × (H2O taken up) on each face of the cell. What changes is the phase and its face.", "A free film of tetragonal (P4₂/nmc) Hf0.5Zr0.5O2 with (101) faces, 5 layers of cations thick, at its crystal's own lattice, with n × (H2O taken up) on each face of the cell. What changes is the number n."], "method": "Plane-wave PAW DFT in VASP 6.6.1, with static nuclei and a 600 eV cutoff, on a neutral periodic film of Hf10Zr10O42H4 with 14 Å of vacuum and a dipole correction. It was cut from the crystal's r²SCAN+rVV10 structure (indexed on a cell of 3.580, 3.580 and 5.181 Å at 90.0°, 90.0° and 90.0°), with a face of 7.159 × 7.243 Å at 60.4°. Hf and Zr fill alternate planes, which cross the film. Energies are on a 1×2 k-mesh that is shifted off Γ. Levels are on a 2×2 one with Γ, which can miss a band's edge, and so are HSE06's energies, as differences from r²SCAN+rVV10's. One-shot HSE06 is HSE06's energy and levels on r²SCAN+rVV10's orbitals, without self-consistency. There is no vibrational energy, substrate or electrode. The learned potential PET-MAD, with an electrostatic term of ours, relaxed 906 arrangements of a face on 1 cut of the crystal, with the inside held, and then 45 whole films. It also relaxed 2 starts made from the forms that like films take at another thickness or strain, in a smaller cell or in a like compound, or from its own with Hf and Zr exchanged. With steps from PET-MAD, r²SCAN+rVV10 relaxed 2 structures, and this is the lowest that keeps the phase. The others ended +0.00 eV from it. No larger cell was searched, and no other phase unless this film or a like one fell into it. Every atom was free, with no symmetry. The other functionals' values are single points on that structure and on its crystal's. By our own marks, a film keeps its phase if at most a twentieth of its middle layers' bonds break, as few are new, and as vectors they lie within 0.3 Å of the crystal's on average, and keep 40% of the differences between their lengths. A bond that moves by over 1.2 Å counts as broken.", "known_errors": ["r²SCAN+rVV10's adsorption energies of water, with no vibrations, against 10 heats measured on oxides' powders: 39% off on average (our mark is 25%), and 10 are too large in size; the changes between them are 59% off (mark 50%), and 26 of 33 go the right way. This missed our marks.", "r²SCAN+rVV10's adsorption energies of water and ammonia, with no vibrations, against 6 from thermal desorption off single faces of TiO2 and MgO: 24% off on average (our mark is 25%), and 5 are too large in size; the changes between them are 40% off (mark 50%), and 6 of 6 go the right way. This met our marks.", "r²SCAN+rVV10's surface energies with water, against 7 measured on powders: 62% off on average (our mark is 25%), and 0 are too large in size; the changes between them are 92% off (mark 50%), and 13 of 17 go the right way. This missed our marks.", "The crystals' ionisation energies in HSE06, one-shot or self-consistent, against 9 from photoemission on oxides and GaN: 7% off on average (our mark is 10%), and 3 are too large in size; the changes between them are 71% off (mark 50%), and 24 of 27 go the right way. This missed our marks.", "A search with twice the effort, from another seed, found a lower form, by over 0.02 J/m², in 3 of 34 films with an ending or moved ions that keep their phase. The largest gain was 0.09 J/m², or 8% of their mean surface energy.", "The records give the forms so found, but a film with no such start may have missed as much.", "With hydrogen on the faces, the levels depend on which of several nearly tied arrangements is lowest. In 33 of our first 94 watered films with several forms, those within 0.1 eV of each other differed by over 0.5 eV in the vacuum's step, and by up to 1.9 eV, or 30% of an ionisation energy.", "In PBEsol, Quantum ESPRESSO's energies for each area differ from VASP's by 1.1% on average, in 82 of our bare films.", "On average over the 306 of our bare Hf0.5Zr0.5O2 films that had both, one-shot HSE06 differs from self-consistent HSE06 by 0.2% in the energy for each area, +0.05 eV (+0.6%) in the ionisation energy and +0.13 eV (+2.4%) in the gap."], "doubts": ["Some of these results are doubtful; see the notes after them."], "thickness_at_the_crystal's_density_nm": 1.47, "r²SCAN+rVV10_phase": "Of the 64 bonds that its middle has as cut, it has broken 0, and it has made 0 new. As vectors they lie 0.05 Å from the crystal's, and have 98% of the differences between their lengths. The coordination there is 6.8. So it keeps its phase.", "energies": {"about": "The film's energy over that of its crystal and the gases, for the area of its two faces, so it's their mean. The cell takes up 2 H2O, as free molecules at 0 K.", "surface_energy_J_per_m2": {"r²SCAN+rVV10": 0.864, "r²SCAN": 0.669, "PBEsol": 0.624, "LDA": 0.724, "one-shot HSE06": 0.606, "spread_as_percent_of_the_main_value": 30}, "the_compound's_usual_phase": "monoclinic (P2₁/c)", "the_film's_energy_over_that_phase's_crystal_and_the_gases_meV_per_cation": {"r²SCAN+rVV10": 338.1, "r²SCAN": 302.3, "PBEsol": 282.1, "LDA": 288.4, "one-shot HSE06": 296.5}, "its_own_crystal's_part_of_that_meV_per_cation": {"r²SCAN+rVV10": 94.9, "r²SCAN": 114.1, "PBEsol": 106.6, "LDA": 84.7, "one-shot HSE06": 125.9}, "coverage": "2.22 × (H2O taken up) per nm²", "energy_of_the_change_from_the_bare_film_eV": {"for": "each (H2O taken up)", "r²SCAN+rVV10": -1.81, "r²SCAN": -1.708, "PBEsol": -1.67, "LDA": -2.026, "one-shot HSE06": -1.614, "methods_agree_on_the_sign": "yes"}}, "r²SCAN+rVV10_stress": {"about": "The film's stress beyond its crystal's, as the mean of its two faces. It's positive where a face would shrink, and x is along the cell's first axis.", "surface_stress_N_per_m": {"xx": 2.01, "yy": 3.36, "xy": 0.18}}, "levels_eV": {"the_top's_vacuum_over_the_bottom's": {"r²SCAN+rVV10": 0.04, "r²SCAN": 0.04, "PBEsol": 0.04, "LDA": 0.04}, "about_the_edges": "Against the vacuum beside each face. The film's own edges are its last filled and first empty levels, wherever in the film they lie. The crystal's edges are those of the bulk, placed by the mean potential at the middle layers' cations, so they leave out surface states and confinement.", "the_film's_own_edges": {"r²SCAN+rVV10": {"top": {"ionisation_energy": 6.93, "electron_affinity": 2.32}, "bottom": {"ionisation_energy": 6.89, "electron_affinity": 2.27}, "gap": 4.62}, "one-shot HSE06": {"top": {"ionisation_energy": 7.71, "electron_affinity": 1.81}, "bottom": {"ionisation_energy": 7.67, "electron_affinity": 1.77}, "gap": 5.9}}, "the_crystal's_edges": {"r²SCAN+rVV10": {"top": {"ionisation_energy": 7.25, "electron_affinity": 2.43}, "bottom": {"ionisation_energy": 7.21, "electron_affinity": 2.38}, "gap": 4.82}, "one-shot HSE06": {"top": {"ionisation_energy": 7.95, "electron_affinity": 1.92}, "bottom": {"ionisation_energy": 7.91, "electron_affinity": 1.88}, "gap": 6.03}}, "change_in_the_crystal's_ionisation_energy_from_the_bare_film_as_the_faces'_mean": {"r²SCAN+rVV10": -0.41, "one-shot HSE06": -0.41, "methods_agree_on_the_sign": "yes"}}, "r²SCAN+rVV10_structure": {"about": "Coordinations are Hoppe's effective ones, with their weighted bond lengths. An anion's charge is Bader's, with its hydrogens'. A face's anions are those down to 1.2 Å under its outer layer of cations.", "space_group_within_0.05_A": "P1", "its_cut_leaves_two_like_faces": true, "the_crystal": {"coordination": 6.7, "bond_A": 2.15, "bader_charge_e": 2.68, "anions": ["8 O on 4 cations at 2.22 Å, -1.34 e"]}, "layers_of_cations_from_the_top": {"coordination": [5.9, 6.7, 6.8, 6.7, 5.9], "bond_A": [2.124, 2.149, 2.152, 2.151, 2.125], "bader_charge_e": [2.66, 2.68, 2.68, 2.68, 2.67]}, "spacings_between_them_A": [2.927, 2.947, 2.944, 2.933], "their_changes_from_the_crystal's_percent": [-0.6, 0.1, 0.0, -0.4], "each_face's_anions_and_any_foreign_ones_inside": {"top": ["4 O on 3 cations at 2.17 Å, -1.33 e", "3 O on 4 cations at 2.21 Å, -1.34 e", "1 OH on 1 cation at 2.00 Å, -0.65 e", "1 OH on 2 cations at 2.20 Å, -0.70 e"], "bottom": ["6 O on 3 cations at 2.16 Å, -1.33 e", "1 O on 4 cations at 2.19 Å, -1.34 e", "1 OH on 1 cation at 2.01 Å, -0.65 e", "1 OH on 2 cations at 2.23 Å, -0.71 e"]}, "cell_A": [[7.159, 0.0, 0.0], [3.58, 6.297, 0.0], [0.0, 0.0, 31.1]], "fractional_positions": {"H": "0.7918 0.5133 0.7748; 0.4627 0.5951 0.7469; 0.9927 0.0500 0.2535; 0.2353 0.1528 0.2252", "O": "0.7272 0.4570 0.7557; 0.3381 0.6576 0.7273; 0.9543 0.6184 0.7136; 0.4698 0.0680 0.7122; 0.9618 0.0706 0.7083; 0.5943 0.3230 0.6716; 0.1185 0.2762 0.6703; 0.6147 0.7142 0.6654; 0.1447 0.7362 0.6582; 0.7526 0.9560 0.6271; 0.2826 0.9535 0.6219; 0.3029 0.3924 0.6159; 0.8108 0.3951 0.6135; 0.4465 0.6131 0.5770; 0.9397 0.6261 0.5763; 0.9685 0.0511 0.5683; 0.4800 0.0500 0.5671; 0.6130 0.2795 0.5295; 0.1099 0.2782 0.5294; 0.1472 0.7139 0.5200; 0.6424 0.7167 0.5199; 0.7834 0.9408 0.4828; 0.2773 0.9457 0.4819; 0.3132 0.3743 0.4730; 0.8160 0.3734 0.4725; 0.4587 0.6024 0.4346; 0.9423 0.6011 0.4342; 0.4868 0.0340 0.4259; 0.9767 0.0454 0.4255; 0.1260 0.2625 0.3894; 0.6133 0.2685 0.3860; 0.1606 0.6962 0.3810; 0.6403 0.7013 0.3755; 0.8128 0.9221 0.3434; 0.2512 0.9379 0.3373; 0.8372 0.3387 0.3314; 0.3128 0.3810 0.3312; 0.9510 0.5900 0.2937; 0.4608 0.5882 0.2907; 0.4999 0.0304 0.2894; 0.9339 0.9948 0.2752; 0.1149 0.2022 0.2443", "Hf": "0.8121 0.4134 0.6935; 0.2757 0.4458 0.6862; 0.6243 0.7521 0.5984; 0.1305 0.7518 0.5932; 0.4646 0.0743 0.5015; 0.9617 0.0806 0.5012; 0.3017 0.3992 0.4077; 0.8034 0.4005 0.4053; 0.1401 0.7221 0.3149; 0.6354 0.7268 0.3109", "Zr": "0.7861 0.9244 0.6920; 0.2851 0.9333 0.6884; 0.6268 0.2555 0.5968; 0.1270 0.2522 0.5952; 0.9604 0.5788 0.5015; 0.4669 0.5760 0.5004; 0.8033 0.9002 0.4083; 0.2959 0.9055 0.4047; 0.6411 0.2148 0.3155; 0.1470 0.2398 0.3074"}}, "notes_on_the_results": {"doubts": ["The bare film that its change counts from is only metastable, 0.03 J/m² over one that has left the phase, in r²SCAN+rVV10."]}, "run_times": ["a crystal's r²SCAN+rVV10 relaxation in VASP, with steps from PET-MAD, 2 runs (12 atoms): 246 to 255 s each on 16 vCPUs (AMD EPYC).", "a search of the faces with the learned potential PET-MAD, 5 runs (60 to 66 atoms): 301 to 1,089 s each on 16 vCPUs (AMD EPYC, Intel Xeon).", "a film's r²SCAN+rVV10 relaxation in VASP, with steps from PET-MAD, 9 runs (60 to 66 atoms): 644 to 2,132 s each on 16 vCPUs (AMD EPYC, Intel Xeon).", "relaxations with the learned potential PET-MAD, 3 runs (60 to 66 atoms): 64 to 79 s each on 8 vCPUs (AMD EPYC, Intel Xeon).", "a film's single points in VASP, in r²SCAN+rVV10, r²SCAN, PBEsol and the LDA, with Bader's charges by critic2, 2 runs (60 to 66 atoms): 989 to 1,236 s each on 16 vCPUs (AMD EPYC).", "a film's one-shot HSE06 single point in VASP, after one in r²SCAN+rVV10, 2 runs (60 to 66 atoms): 1,333 to 1,426 s each on 16 vCPUs (AMD EPYC).", "a crystal's single points in VASP, in r²SCAN+rVV10, r²SCAN, PBEsol and the LDA, with Bader's charges by critic2 (12 atoms): 261 s on 8 vCPUs (AMD EPYC).", "a crystal's one-shot HSE06 single point in VASP, after one in r²SCAN+rVV10, 3 runs (12 atoms): 203 to 313 s each on 8 vCPUs (AMD EPYC).", "a crystal's single points in VASP, in r²SCAN+rVV10, r²SCAN, PBEsol and the LDA, with Bader's charges by critic2, 2 runs (12 atoms): 192 to 322 s each on 16 vCPUs (AMD EPYC).", "a molecule's r²SCAN+rVV10 relaxation in VASP, and its single points in the other functionals (3 atoms): 457 s on 16 vCPUs (AMD EPYC)."]}